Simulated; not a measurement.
{"formula": "Pb2VO(PO4)2", "space_group": "P2_1/c", "property": "magnetic ground state among collinear orders", "method": {"name": "r²SCAN+U (U = 1 eV on V)", "program": "dft", "known_error": "On oxides and halides with a U in our tests, it told rightly whether a magnet has a net moment or is an antiferromagnet in 158 of 184, missed measured ordered moments by 0.3 μB on average, and gave an order to 10 of 11 that really have none. Its competing phases and elements may have used any of our builds. Put on one zero, their energies agreed within 0.13 meV per atom in nine of ten, but about one magnetic run in fifty ended in another state."}, "notes": ["The moments are spins alone, and a site's is that within a sphere whose radius is about 0.4 of its atom's shortest bond.", "A label such as O7 counts that element's sites, in the structure's order.", "The values with spin–orbit coupling rest on a further run, with no atom moved and the spins started along c. All the others leave it out.", "A U can give moments to a compound with one d electron that really has none, as it does the metal SrVO₃, and VO₂, whose ions really pair."], "caution": "Some of these results are doubtful; see the notes after them.", "values": {"magnetic_order": "antiferromagnetic", "kind_of_order_is_decided_in_this_method": false, "net_moment_μB_per_formula_unit": 0.0, "site_moments_μB": {"V": [0.72, -0.72], "O7": [0.12, -0.12]}, "with_spin_orbit": {"sizes_of_spin_moments_μB": {"V": 0.72}}, "without_it_on_the_same_k_points": {"sizes_of_spin_moments_μB": {"V": 0.72}}, "list_of_orders": [{"order": "the ground state's order (spins opposed in all of the V–V pairs at 4.46 Å, all at 4.65 Å, none at 4.69 Å and all at 8.90 Å)", "energy_meV_per_magnetic_atom": -0.4}, {"order": "spins opposed in all of the V–V pairs at 4.46 Å, all at 4.65 Å, none at 4.69 Å and none at 8.90 Å", "energy_meV_per_magnetic_atom": -0.4}, {"order": "spins opposed in none of the V–V pairs at 4.46 Å, none at 4.65 Å, all at 4.69 Å and all at 8.90 Å", "energy_meV_per_magnetic_atom": -0.3}, {"order": "spins opposed in none of the V–V pairs at 4.46 Å, none at 4.65 Å, all at 4.69 Å and none at 8.90 Å", "energy_meV_per_magnetic_atom": -0.3}, {"order": "parallel spins", "energy_meV_per_magnetic_atom": 0}]}, "structure": {"cell": {"a": 9.872, "b": 9.061, "c": 8.774, "beta": 100.51}, "sites": [["Pb", "4e", 0.1396, 0.1926, 0.0205], ["Pb", "4e", 0.2158, 0.643, 0.8941], ["V", "4e", 0.437, 0.0009, 0.7425], ["P", "4e", 0.0756, 0.5468, 0.232], ["P", "4e", 0.4671, 0.2498, 0.4958], ["O", "4e", 0.0565, 0.0991, 0.3777], ["O", "4e", 0.0601, 0.1213, 0.7509], ["O", "4e", 0.0903, 0.6177, 0.3958], ["O", "4e", 0.2048, 0.5847, 0.164], ["O", "4e", 0.3703, 0.1518, 0.5731], ["O", "4e", 0.3712, 0.1493, 0.8839], ["O", "4e", 0.4008, 0.5347, 0.7239], ["O", "4e", 0.4289, 0.6617, 0.3885], ["O", "4e", 0.4384, 0.6505, 0.0807]], "relaxed_in": "r²SCAN+U (U = 1 eV on V)", "starting_structure": "a measured one from the Crystallography Open Database"}, "measured": ["The measured magnetic order is antiferromagnetic, in a columnar pattern, at 1.5 K, by neutron diffraction, on a single crystal (Bettler et al., arXiv:1902.11172, 2019).", "The measured ordered moment of its V atoms is 0.68 μB, at 1.5 K, by neutron diffraction, on a single crystal (Bettler et al., arXiv:1902.11172, 2019).", "A real order can be non-collinear, or repeat over a longer distance than any of the few arrangements that are calculated.", "An ordered moment that is measured by neutrons includes the orbital part, and in an antiferromagnet is lowered by zero-point fluctuations of the spins, while a calculated one is the spin within a sphere."], "ground_state": {"method": "r²SCAN+U", "program": "dft", "energy_above_hull_meV_per_atom": 0}, "notes_on_the_results": {"notes": ["By their coarse meshes of k-points, the list's energies can be several meV off.", "The lowest orders that were compared lie within 1 meV per magnetic atom of each other, so in this method the crystal would order only below about 10 K, if at all, unless other pairs of spins couple more strongly.", "The magnetic order is undecided, since the lowest states are too close to rank with confidence. One of them has a net moment of 1.0 μB per formula unit, and the values are for another. Spins are opposed in all of the V–V pairs at 4.46 Å and in all at 4.65 Å. The spins form alternating (001) layers, 4.3 Å apart.", "This is the lowest state found from 14 collinear starts. The list's distances and energies, per V, are from rougher runs with fewer k-points, on the structure relaxed from parallel spins. With the full k-points, and relaxed only where that promised a gain, this state lies 0.4 meV per V below parallel spins. Relaxing this order promised next to no gain, so its structure is the one to which the parallel start relaxed. The gap depends on the order: in r²SCAN+U and on the same k-points, another state, with a net moment of 1.0 μB per formula unit, has a gap that is 0.23 eV narrower. In the rougher runs, an opposed order at −0.3 meV per V has a gap in r²SCAN+U that is 0.28 eV wider than parallel spins'. The list leaves out further states, from 0.0 up.", "The electrons with a U may settle in several states, and this is the lowest that a search found in this cell."]}}